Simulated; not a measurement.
{"formula": "KNaSmTaO5", "space_group": "P4/nmm", "property": "point defect", "of": {"defect": "Mg on Sm's site"}, "method": {"name": "r²SCAN supercell at one k-point, searched from several starting structures in PBEsol, relaxed in VASP, given its energies by single points in our DFT code, corrected for its size, and set against HSE06's band edges", "program": "VASP 6.6.1 for the supercells' structures, with our DFT code for their energies, our DFT code for the band edges and the permittivity, and pydefect 0.10.1 for the correction", "known_error": "Twenty-four acceptors' levels were 0.26 eV from measured ones on average, and mostly too deep; formation energies were 0.5 eV off for Schottky and Frenkel pairs, nearly all in halides, and a like calculation of neutral oxygen vacancies was 0.8 eV off. All those tests but the oxygen vacancies' had VASP's energies for the supercells, and not our DFT code's. The cells weren't relaxed again in our DFT code, which would usually change the energies only slightly."}, "notes": ["Charges from +1 to −1 were calculated, in a supercell of 72 atoms whose images lie 11.4 Å apart. There, at one mean-value k-point, away from Γ, VASP relaxed twelve defect structures with PBEsol, and then, with r²SCAN, the best at each charge that the defect held. A relaxation stops, often at its first step in the second functional, once it is predicted to gain under 4 meV more in the first or 8 meV in the second, and that gain is counted. One that runs out of steps may have up to 50 meV left. The size correction (after Kumagai and Oba) uses a static permittivity of 12.2 to 12.8 by axis.", "This Mg has no valence electron left to give once the defect's charge is −1, so at +1 the further holes are on the host's atoms. Only the nearest neighbours are listed, so longer bonds may be left out. In such a compound of Ta, HSE06's gap may be too wide as well as too narrow, and the levels' depths err with it. The edges' error also passes into the formation energies of charged states, and of those with a shallow or localised carrier.", "The remaining notes are on the crystal's structure and ground state.", "Sm is calculated as trivalent, with its 4f electrons held in the core, so their moment and levels are left out. Its PAW file is pslibrary's, regenerated with an added f projector that was set by agreement with VASP.", "Sm's empty 4f level may really lie below the conduction band, and narrow the gap.", "The gap in r²SCAN is usually too narrow, unless a real 4f level lies inside it.", "The ground state's values with spin–orbit coupling are our DFT code's without it, plus the changes that VASP finds in r²SCAN, since our DFT code can't add it with our PAW files that hold 4f electrons in the core."], "structure": {"origin_choice": 2, "cell": {"a": 5.691, "c": 8.226}, "sites": [["K", "2a", 0.75, 0.25, 0], ["Na", "2c", 0.25, 0.25, 0.2411], ["Sm", "2b", 0.75, 0.25, 0.5], ["Ta", "2c", 0.25, 0.25, 0.7407], ["O", "2c", 0.25, 0.25, 0.9649], ["O", "8j", 0.0187, 0.0187, 0.6693]], "relaxed_in": "r²SCAN", "starting_structure": "a calculated one from the Materials Project"}, "values": {"host_band_gap_eV": 5.08, "stable_charges": [1, -1], "transition_levels": [{"charges": "+1/-1", "above_valence_band_eV": 1.06, "below_conduction_band_eV": 4.01}], "formation_energy_with_fermi_level_at_valence_band_top_eV": {"+1": null, "0": 2.87, "-1": 3.81}, "formation_energy_with_fermi_level_in_mid_gap_eV": 1.27, "growth_for_these_energies": {"favours_the_defect": "most", "chemical_potentials_from_elements_at_0_K_eV": {"Mg": -4.85, "Sm": -7.91}, "in_equilibrium_with": ["O₂ gas at 1000 K and 1 bar", "solid K₃TaO₄ (structure by analogy)", "solid KTaO₃ from the Materials Project", "solid Na₃TaO₄ (structure by analogy)", "solid MgO from the Materials Project"]}}, "ground_state": {"method": "r²SCAN", "program": "our DFT code", "energy_above_hull_meV_per_atom": 0, "magnetic_order_without_4f_moments": "none"}, "notes_on_the_results": {"notes": ["Aligned by the mean electrostatic potential, HSE06's valence-band top lies 0.71 eV below r²SCAN's, and its conduction-band bottom 0.31 eV above r²SCAN's, whose gap is 4.05 eV with the supercell's settings. These values leave out spin–orbit coupling, which hardly changes the ground state's gap. The 4f electrons of Sm are held in the core, so any band edge, level or trapping that they would bring is left out. Unless it is said below, a deep level stays put while those edges move, so its depth changes by that edge's shift.", "The formation energies and levels are from single points in our DFT code with r²SCAN, at the same k-point, on the structures that VASP relaxed: the perfect cell's and the defect's at charges of +1, 0 and −1. The elements' energies are our DFT code's too, as the chemical potentials are. The structures, the spins, the orbitals that decide which states count and the relaxation that follows a capture are VASP's. So are r²SCAN's own gap and band edges above. Our DFT code holds the 4f electrons of Sm in the core too, with an f projector that was set by agreement with VASP.", "The level (+1/−1) takes more than one electron at once (negative U), and there the charge 0 lies 0.13 eV higher.", "At a charge of −1, it has 5 O at 2.09 to 2.48 Å, where Sm had 8 O at 2.45 Å (of which 3 O are now 2.91 to 3.01 Å away). At a charge of +1, it has 6 O at 2.09 to 2.48 Å, where Sm had 8 O at 2.45 Å (of which 2 O are now 2.95 to 3.07 Å away), and lies 0.4 Å off the site, and one O atom has moved 1.3 Å off its site, and two O have formed a bond of 1.53 Å.", "The following capture's numbers are only for information, and aren't settled, since its level may in truth be shallow. At a charge of 0 the defect can capture an electron from the conduction-band bottom, which frees 4.14 eV. The atoms then move, by 6.0 amu^½ Å in mass-weighted distance, and give 1.90 eV to phonons, so the emission peaks at 2.24 eV. Of that relaxation, 0.41 eV is the correction for the cell's size, mostly for the ions' polarisation beyond it. The motion and its forces are only those within the cell. By the forces that set off that motion, the phonons' mean energy is 47 meV, and so the Huang–Rhys factor is 40. That makes the band 0.71 eV wide at half its height in the cold, and 0.83 eV at 300 K. The two states' parabolas cross 0.66 eV up, which is the classical barrier to capture without light. Any error in HSE06's gap passes into these energies. This capture is at the level (0/−1), 0.94 eV above the valence-band top and 4.14 eV below the conduction-band bottom. That isn't among the levels above, since the state at a charge of 0 misses being stable by 0.13 eV where it comes nearest. In that state, with one unpaired electron and 88% of the atoms' spin on two O, it has 5 O at 2.09 to 2.24 Å, where Sm had 8 O at 2.45 Å (of which 3 O are now 2.84 to 3.08 Å away), and lies 0.3 Å off the site, and one O atom has moved 0.8 Å towards the defect's site.", "O₂ is taken as no richer than at 1000 K and 1 bar, and all else is at 0 K. With the Fermi level less than 1.27 eV below the conduction-band bottom its energy is below zero, so it would form until it had pushed the Fermi level back.", "With two or more holes, this defect may have a lower structure than the search found, since two O atoms can then bond, and not every pair was tried. So the values that this is likeliest to change aren't given, and the others are for the structures that were found."]}, "run_times": {"this_property": ["Our DFT code, r²SCAN single point (18 atoms, 36 k-points): 11 s on 4 vCPUs (Intel Xeon).", "Our DFT code, HSE06 single point (18 atoms, 32 k-points): 41 s on 16 vCPUs (Intel Xeon).", "Our DFT code, r²SCAN single point with band energies (18 atoms, 64 k-points, bands at 4 k-points): 17 s on 4 vCPUs (Intel Xeon).", "Our DFT code, r²SCAN DFPT Γ-point phonons, permittivity and Born charges with their ground state (18 atoms, 36 k-points): 3.5 min on 16 vCPUs (AMD EPYC).", "pydefect, finite-size charge corrections, 12 runs: 2 to 4 s each on 4 vCPUs (Intel Xeon), summing to 31 s.", "Our DFT code, r²SCAN single point, 4 runs (72 atoms, 1 k-point): from 8 s to 50 s (spin-polarised) on 16 vCPUs (Intel Xeon), summing to 96 s.", "Its runs, timed or not, include those on the perfect crystal, and any on an element, but not those behind its hull of competing phases."]}}